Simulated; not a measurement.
{"subject": "Diffusion of one Pd adatom on bare CoSi₂(111), ending in a Si–Co–Si trilayer", "series": ["Adatoms on bare CoSi₂(111), ending in a Si–Co–Si trilayer, in which the adatom changes", "Pd adatoms on bare faces of compounds and semiconductors, in which the substrate changes"], "substrate": "The cell has Co₂₇Si₅₄ and one adatom, in 11.26 × 11.26 Å at 120°, and is 23.1 Å high. The slab was cut from the bulk crystal, with 3 Si–Co–Si trilayers. The lowest is held at the bulk's places. Its lattice constants are r²SCAN+rVV10's. The clean slab was relaxed in each semilocal method, also from one random shake, which found nothing lower by over 0.02 eV.", "method": {"r²SCAN+rVV10": "Plane-wave PAW in the DFT code, with a cutoff of 510 eV (the middle of a smooth one), 3 × 3 k-points centred on Γ, Gaussian smearing of 0.15 eV extrapolated to zero, and a dipole correction. Sites and saddles were run without spin, unless a test of each found a lower magnetic state. Each site and saddle is converged to 0.03 eV/Å on DFT's own forces, and each saddle's DFT curvature along its path is negative or nearly zero, unless a doubt says otherwise. Forces had an SCF tolerance of 1e-6 eV an atom, which is looser than the default. Each energy had the default, and the program's search for lower electronic states.", "rev-vdW-DF2": "Converged in the same way in the same cell, with a cutoff of 420 eV. Its points began at r²SCAN+rVV10's, and it had no search of its own for other sites or paths.", "RPBE": "Converged in the same way in the same cell, with a cutoff of 420 eV. Its points began at r²SCAN+rVV10's, and it had no search of its own for other sites or paths.", "search": "The learned potential PET-OMat-S v1.0.0, corrected to this case's 14 r²SCAN+rVV10 points, proposed the structures. From 7 unlike places it found 2 sites and traced 2 paths between sites. Exchange with the surface's atoms isn't covered. Every energy here is DFT's, but which sites a saddle joins, and the stability of each point in other directions, rest on that corrected potential.", "left_out": "The energies have no zero-point or thermal part, and no spin–orbit coupling. The cell is neutral, and the surface has no defects but those named."}, "known_errors": ["Against 87 measured barriers on flat faces, mostly of metals, r²SCAN+rVV10's median error is 26% (0.08 eV), more often too high than too low, which misses our mark of 20%. Between cases that share an adatom or a substrate and differ by over 0.1 eV, it has the right order in 169 of 186 pairs, with a mean error of 47% of the mean difference. The measurements have errors too, and those of different laboratories sometimes differ severalfold. Only 9 of them aren't on metals (Ge(001), Si(001), TiO2(110), graphene), and there the median error is 31% (0.09 eV), or 26% in PBEsol.", "Against 26 measured adsorption energies of metal atoms, nearly all on metals, r²SCAN+rVV10's median error is 26% (0.53 eV; always guessing the measured median gives 15%), and it binds too strongly in 21. That misses our mark of 10%.", "A harder search from other starts, begun on another potential, was made for 19 random cases of this sort (4 slower ones, on the less symmetric faces above all, had not ended, and may do worse). It changed 1 of 18 barriers by over 0.03 eV (+0.12 eV), and 3 more had a value in only one of the searches. Rearranged structures are only met by chance, and it met one over 0.1 eV below the usual search's lowest in 4 of those cases. In one its lowest site was 0.1 eV (3%) lower.", "Thicker or wider slabs of this sort weren't tried with an adatom."], "meanings": "An adsorption energy is from the clean slab and the free atom, and is negative where the atom binds. A barrier for hopping is the highest saddle on the lowest route that was found from the adatom's lowest site to a copy of it, less that site's energy. A structure counts as rearranged, and not as a site, if an atom of the slab has left its place, or if the adatom lies over 2 Å below where it would touch the slab from above (by covalent radii).", "energies_eV": {"barrier for hopping, in the easiest direction": {"r²SCAN+rVV10": 1.161, "rev-vdW-DF2": 1.004, "RPBE": 0.897}, "adsorption energy": {"r²SCAN+rVV10": -5.428, "rev-vdW-DF2": -4.874, "RPBE": -4.145}}, "agreement_between_methods": ["The barrier for hopping spans 0.264 eV among these 3 methods, or 26% of their mean size.", "The adsorption energy spans 1.283 eV among these 3 methods, or 27% of their mean size.", "They agree on the sign of each energy that more than one of them gives."], "rates_per_second": {"about": "At 25, 100, 250 and 400 °C, for crossing one copy of that saddle from the site that its barrier counts from, by transition-state theory with no tunnelling or recrossing. Every method takes r²SCAN+rVV10's prefactors, which treat the adatom alone, on a held slab, as a quantum harmonic oscillator. The prefactors haven't been checked against measurements, and an error of 0.1 eV in a barrier changes a rate 49-fold at 25 °C and 5.6-fold at 400 °C.", "hopping, in the easiest direction": {"prefactor": "5.8e12, 5.8e12, 5.7e12, 5.7e12 (from vibrations of 4.4, 4.4 and 4.4 THz at the site, and 3.0 and 5.1 THz across the saddle)", "r²SCAN+rVV10": "1.4e-7, 1.2e-3, 3.8e1, 1.2e4", "rev-vdW-DF2": "6.2e-5, 1.6e-1, 1.2e3, 1.7e5", "RPBE": "4.0e-3, 4.4e0, 1.3e4, 1.1e6", "fastest_over_slowest": "2.9e4, 3.7e3, 3.5e2, 95"}}, "routes_in_r²SCAN+rVV10": {"barrier for hopping, in the easiest direction": "Routes of this height span the whole plane. On the corrected potential one of them has 2 moves, of 2.2 and 2.2 Å, and advances by (1.9, 3.2) Å."}, "sites_and_saddles_in_r²SCAN+rVV10": {"lowest site": {"nearest_neighbours_A": "3 Si at 2.41, 1 Si at 2.49, 3 Co at 2.64", "height_over_the_clean_slab's_outermost_atom_A": 0.91, "most_displaced_atom_of_the_slab": "Si, by 0.18 Å", "adatom's_Bader_charge_e": -0.45, "adatom's_Hirshfeld_moment_muB": 0.0, "change_in_the_work_function_eV": -0.12, "atoms_around_the_adatom_A": "Pd 0.00 0.00 0.00; Si -1.97 1.14 -0.78; Si 0.00 -2.28 -0.78; Si 1.97 1.14 -0.78; Si 0.00 0.00 -2.49; Co -1.85 -1.07 -1.55; Co 0.00 2.13 -1.55; Co 1.85 -1.07 -1.55"}, "saddle of the hop": {"energy_over_the_lowest_site_eV": 1.161, "nearest_neighbours_A": "2 Si at 2.38, 1 Co at 2.49", "height_over_the_clean_slab's_outermost_atom_A": 1.54, "most_displaced_atom_of_the_slab": "Co, by 0.09 Å", "adatom's_Bader_charge_e": -0.33, "adatom's_Hirshfeld_moment_muB": 0.0, "change_in_the_work_function_eV": -0.4, "adatom's_rough_share_of_the_motion_along_the_path": 0.93, "atoms_around_the_adatom_A": "Pd 0.00 0.00 0.00; Si -1.85 -0.15 -1.49; Si 1.86 -0.15 -1.49; Co 0.00 0.97 -2.29; Si 0.00 -1.23 -3.05; Si 0.00 3.11 -1.54; Co -1.87 -2.31 -2.22; Co 1.87 -2.31 -2.22; Si 0.00 -3.42 -1.56; Si -1.88 2.02 -3.04; Si 1.88 2.02 -3.04"}, "other site 1": {"energy_over_the_lowest_site_eV": 1.018, "nearest_neighbours_A": "1 Co at 2.41, 3 Si at 2.54", "height_over_the_clean_slab's_outermost_atom_A": 1.5, "most_displaced_atom_of_the_slab": "Co, by 0.24 Å", "adatom's_Bader_charge_e": -0.27, "adatom's_Hirshfeld_moment_muB": 0.0, "change_in_the_work_function_eV": -0.45, "atoms_around_the_adatom_A": "Pd 0.00 0.00 0.00; Co 0.00 0.00 -2.41; Si -1.81 -1.05 -1.44; Si 0.00 2.09 -1.44; Si 1.81 -1.05 -1.44; Si -1.90 1.09 -3.02; Si 0.00 -2.19 -3.02; Si 1.90 1.09 -3.02"}}, "clean_surface": {"work_function_eV": {"r²SCAN+rVV10": 5.36, "rev-vdW-DF2": 5.28, "RPBE": 5.04}}, "free_atom": {"moment_muB": {"r²SCAN+rVV10": 0.0, "rev-vdW-DF2": 0.0, "RPBE": 0.0}}, "run_times": ["r²SCAN+rVV10 relaxation of a clean slab (81 atoms): 831 s on 16 vCPUs (AMD EPYC).", "search for sites and paths on the learned potential PET-OMat-S v1.0.0 (82 atoms): 73 s on 8 vCPUs (AMD EPYC).", "r²SCAN+rVV10 single points that steer the search in the DFT code, 4 runs (82 atoms): 11 to 18 s each on one H100.", "search for sites and paths on the learned potential PET-OMat-S v1.0.0, corrected to the DFT points so far, 2 runs (82 atoms): 129 to 299 s each on 8 vCPUs (Intel Xeon).", "r²SCAN+rVV10 points that settle a minimum, and its search for lower states, in the DFT code, 2 runs (82 atoms): 37 to 41 s each on one H100.", "r²SCAN+rVV10 points that settle a saddle, and its search for lower states, in the DFT code (82 atoms): 43 s on one H100.", "r²SCAN+rVV10 single point of a clean slab, with the search for lower states, in the DFT code (81 atoms): 349 s on 16 vCPUs (AMD EPYC).", "r²SCAN+rVV10 states of a free atom in the DFT code (1 atoms): 108 s on 8 vCPUs (AMD EPYC).", "r²SCAN+rVV10 single points for the adatom's vibrations in the DFT code, 2 runs (82 atoms): 20 to 30 s each on one H100.", "rev-vdW-DF2 relaxation of a clean slab, 2 runs (81 atoms): 42 to 301 s each on 16 vCPUs (AMD EPYC).", "rev-vdW-DF2 single point of a clean slab, with the search for lower states, in the DFT code (81 atoms): 312 s on 16 vCPUs (AMD EPYC).", "rev-vdW-DF2 states of a free atom in the DFT code (1 atoms): 28 s on 8 vCPUs (AMD EPYC).", "rev-vdW-DF2 points that settle a minimum, and its search for lower states, in the DFT code (82 atoms): 43 s on one H100.", "rev-vdW-DF2 points that settle a saddle, and its search for lower states, in the DFT code (82 atoms): 29 s on one H100.", "RPBE relaxation of a clean slab, 2 runs (81 atoms): 31 to 265 s each on 16 vCPUs (AMD EPYC, Intel Xeon).", "RPBE single point of a clean slab, with the search for lower states, in the DFT code (81 atoms): 216 s on 16 vCPUs (AMD EPYC).", "RPBE states of a free atom in the DFT code (1 atoms): 18 s on 8 vCPUs (AMD EPYC).", "RPBE points that settle a minimum, and its search for lower states, in the DFT code (82 atoms): 26 s on one H100.", "RPBE points that settle a saddle, and its search for lower states, in the DFT code (82 atoms): 31 s on one H100."]}